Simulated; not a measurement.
{"formula": "AsP3", "space_group": "Pm", "property": "electric field gradients and quadrupole couplings", "method": {"name": "r²SCAN+rVV10", "program": "dft", "known_error": "In our tests on 74 crystals, 83 quadrupole couplings of various elements lay typically 10% from the measured ones, and within 25% four times in five, though small ones can be far off."}, "notes": ["The gradients are for atoms at rest. Vzz is the tensor's principal value of largest size. A coupling is the size of eQVzz/h, for the isotope's tabulated quadrupole moment Q (Stone, IAEA, INDC(NDS)-0833, 2021). A site's number counts its element's sites in the structure's order."], "caution": "The crystal's structure or ground state is in some doubt; see the notes after the results.", "structure": {"cell": {"a": 4.544, "b": 3.38, "c": 5.698, "beta": 104.7}, "sites": [["As", "1a", 0, 0, 0], ["P", "1a", 0.0514, 0, 0.5908], ["P", "1b", 0.3761, 0.5, 0.5952], ["P", "1b", 0.6432, 0.5, 0.9822]], "relaxed_in": "r²SCAN+rVV10", "starting_structure": "a calculated one from the Alexandria database"}, "values": {"sites": {"As": {"Vzz_1e21_V_per_m2": -13.5, "asymmetry": 0.26, "Vzz_axis": "at 63° to its shortest bond (to P)", "isotope": "75As", "quadrupole_coupling_size_MHz": 102, "highest_NQR_line_MHz": 51.5}, "P1": {"Vzz_1e21_V_per_m2": -7.84, "asymmetry": 0.02}, "P2": {"Vzz_1e21_V_per_m2": -8.39, "asymmetry": 0.03}, "P3": {"Vzz_1e21_V_per_m2": -6.92, "asymmetry": 0.17}}}, "ground_state": {"method": "r²SCAN+rVV10", "program": "dft", "energy_above_hull_meV_per_atom": 40, "magnetic_order": "none"}, "notes_on_the_results": {"notes": ["By Löwdin's projections, As's p orbital along the axis of Vzz holds 1.24 electrons, and the two across it 0.96 each on average. These counts move charge from anions to cations, so they compare only between sites with like neighbours, and to about 0.03 electron. In our tests such counts followed large changes of a gradient, but not always those of about 10%.", "The remaining notes are on the crystal's structure and ground state.", "In r²SCAN+rVV10, a gap as narrow as this crystal's is often half the real one, or less."]}, "run_times": {"this_property": ["r²SCAN+rVV10 single point with electric field gradients (4 atoms, 420 k-points): 10 s on 4 vCPUs (AMD EPYC).", "r²SCAN+rVV10 single point (4 atoms, 420 k-points): 11 s on 4 vCPUs (AMD EPYC).", "Together these used 84 vCPU-seconds."]}}